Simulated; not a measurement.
{"property": "XPS core-level shifts at a defect", "host": "wurtzite AlN", "formula": "AlN", "space_group": "P6_3mc", "defect": "Be on a site of Al next to a vacancy of N", "symbol": "Be_Al–v_N(+2)", "charge": 2, "series": ["Core-level shifts of Be in wurtzite AlN", "Core-level shifts of the host's atoms around a guest on a site of Al next to a vacancy of N in wurtzite AlN"], "method": "Every value is calculated by DFT, and not measured, in the plane-wave PAW program VASP 6.6.1. The cell has 160 sites, on a lattice from r²SCAN in our DFT code, with one mean-value k-point, a cutoff of 410 eV and the PAW files Al_GW, Be_GW and N. The start is the lowest state of this charge in an earlier search of many sites, shapes and spins, in r²SCAN and HSE06. Its relaxation is in the meta-GGA r²SCAN, as a closed shell. That state's bonds, charges and core levels are used to choose at most three atoms, within 5.5 Å of the defect. On that structure, r²SCAN, the screened hybrid HSE06 and the GGA PBEsol give each one's binding energy as the difference of two total energies (ΔSCF), without and with a whole core hole. Its electron leaves the cell, the valence electrons relax, and the atoms and the other core electrons are held. The hole has no spin, and there is no spin–orbit coupling. Such an energy holds a constant of the PAW file, so only its shift is given, from a reference in the same supercell. Our own code aligns each cell with the perfect one by its far atoms' core levels, and takes out the potential of a charged defect's images, as Kumagai and Oba's point charges (Phys. Rev. B 89, 195205) in the crystal's calculated static permittivity. Bader charges are from critic2, with the smooth valence density summed in the whole density's basins, so they can differ from all-electron ones. The warm-ups start from neutral atoms' density, which in a charged cell draws a harmless warning from VASP's mixer (BRMIX).", "definitions": "A positive shift is to a higher binding energy. It's that between two peaks of one sample, with one Fermi level, in the limit of few defects. A defect that moves the Fermi level also moves all the peaks together, which isn't counted. A charged defect's own potential is counted, with no screening by free carriers or by a nearby defect of the other sign. The initial-state part is from the Kohn–Sham core level in the ground state, and the screening part is the rest, which is negative where the electrons screen the hole better than at the reference. The final state is the one that an SCF with a closed shell reached, and there are no satellites, widths or intensities. Few atoms lie beside a dilute defect, so a shift doesn't show that its peak could be seen. A small v is a vacancy.", "lab_check": "This method missed its lab check, whose mark was a mean miss of 25%. On 36 shifts of a host's atom with one or two known bonds changed, r²SCAN's mean miss was 0.63 eV, or 56% of the measured shifts' mean size (59% in HSE06 and 52% in PBEsol). Of the 34 that were measured at 0.3 eV or more, it gave 33 the right sign and 1 almost no shift, but it gave the smaller shift of Si–H in silicon the wrong sign. All are lines of O, C, Si, Ge or As, so no metal's line was checked, and none was measured at a lone defect in a bulk crystal. They are of the same bond at a surface, at an interface or in a film, where its strain, screening and charge differ. Our shift was too large in 13 of the 14 where our defect was charged (mostly O–H), and too small in 15 of the 22 where it was neutral. On 6 shifts between two forms of a guest, mostly in heavily doped or implanted samples, r²SCAN's mean miss was 2.55 eV (89%), with every sign right. Most of that miss is from two shifts in SiO₂ between forms of opposite charge, which it made about 2.5 times too large.", "known_error": "In our tests in r²SCAN, a cell about twice as large moved 35 shifts at 16 charged defects by a mean 0.02 eV (1.5% of their mean size) and at most 0.08, and 12 shifts at 6 neutral ones by a mean 0.04 eV (6%) and at most 0.15, at a deep defect in silicon. A cutoff of 600 eV with harder PAW files for the light elements moved 20 shifts by a mean 0.01 eV (0.7%). Like atoms' core levels in the perfect cells differ by up to 0.04 eV, and mostly by under 0.01, so a shift of under 0.1 eV means little. Searching 61 defects again, with three times the random moves, found a lower state at 7 of their 183 stable charges (4%).", "notes": ["For Be 1s, r²SCAN's initial-state shifts are rough, and so are its screening parts. The whole shifts aren't affected.", "In our tests on a few gas molecules, the frozen core of this PAW file for Al put two Al 2p shifts a mean 0.15 eV (12%) off all-electron ΔSCF's in PySCF."], "lines": [{"line": "Be 1s", "atom": "Be1", "which": "the defect's own Be", "neighbours_in_r²SCAN": "3 N at 1.69 to 1.70 Å", "Bader_charge_in_r²SCAN_e": 1.68, "against": "the line of Be_Al(-1) in the same crystal", "shift_eV": {"r²SCAN": 1.48, "HSE06": 1.5, "PBEsol": 1.47}, "agreement_between_methods": "The three methods agree on the sign. They span 0.03 eV, or 2% of their mean size.", "alignment_and_images_included_in_r²SCAN_eV": 1.15, "reference_sites_in_r²SCAN": [{"neighbours": "4 N at 1.83 to 1.84 Å", "Bader_charge_e": 1.7}]}, {"line": "N 1s", "atom": "N4", "which": "the N whose bonds the defect changes most, or one of several such, which is on or near a site of its own, 1.7 Å from the nearest part of the defect", "neighbours_in_r²SCAN": "1 Be at 1.70 Å and 3 Al at 1.87 to 1.90 Å", "Bader_charge_in_r²SCAN_e": -2.41, "against": "the line of N in the perfect crystal", "shift_eV": {"r²SCAN": 0.63, "HSE06": 0.64, "PBEsol": 0.64}, "agreement_between_methods": "The three methods agree on the sign. They span 0.01 eV, or 2% of their mean size.", "parts_in_r²SCAN_eV": {"initial_state": 0.69, "screening": -0.06}, "alignment_and_images_included_in_r²SCAN_eV": 0.66, "reference_sites_in_r²SCAN": [{"neighbours": "4 Al at 1.89 to 1.90 Å", "Bader_charge_e": -2.4}]}, {"line": "Al 2p", "atom": "Al7", "which": "the Al whose bonds the defect changes most, or one of several such, which is on or near a site of its own, 2.6 Å from the nearest part of the defect", "neighbours_in_r²SCAN": "4 N at 1.82 to 2.22 Å", "Bader_charge_in_r²SCAN_e": 2.37, "against": "the line of Al in the perfect crystal", "shift_eV": {"r²SCAN": 1.35, "HSE06": 1.39, "PBEsol": 1.31}, "agreement_between_methods": "The three methods agree on the sign. They span 0.08 eV, or 6% of their mean size.", "parts_in_r²SCAN_eV": {"initial_state": 1.33, "screening": 0.02}, "alignment_and_images_included_in_r²SCAN_eV": 0.64, "reference_sites_in_r²SCAN": [{"neighbours": "4 N at 1.89 to 1.90 Å", "Bader_charge_e": 2.4}]}], "structure_in_r²SCAN": {"shape": "One Be lies 0.48 Å from a 4-fold site of Al, with 3 N at 1.69 to 1.70 Å. A 4-fold site of N is empty, 2.37 Å from the Be. Of the host's other atoms, these have drawn together: Al–N from 3.08 to 2.22 Å.", "largest_force_eV_per_Å": 0.02, "triplet_above_the_closed_shell_at_this_structure_and_k_point_eV": 2.81, "nearest_and_most_shifted_atoms": {"columns": "atom, x, y and z (Å from the defect's middle), Bader charge (e), and initial-state shift (eV; Al 2p, Be 1s and N 1s) from its own site in the perfect crystal, or for one of the defect's own atoms from its reference", "rows": ["N2 0.604 2.050 -0.341 -2.41 +0.65", "N3 2.073 -0.505 -0.343 -2.41 +0.66", "N4 0.596 0.343 2.024 -2.41 +0.69", "Al5 -0.965 -2.741 0.332 +2.33 +1.71", "Al6 -2.859 0.537 0.333 +2.33 +1.70", "Al7 -0.967 -0.559 -2.987 +2.37 +1.33", "Al8 3.681 0.340 0.210 +2.40 +0.58", "Al9 2.147 3.021 0.208 +2.40 +0.56", "Al10 0.585 2.123 2.683 +2.40 +0.57", "Al11 2.133 -0.551 2.683 +2.40 +0.58", "Al12 -0.929 -0.536 2.667 +2.40 +0.95", "N13 -2.521 0.334 2.103 -2.39 +1.31", "N14 -0.972 -2.351 2.104 -2.39 +1.32", "Al15 0.589 2.105 -2.236 +2.40 +0.63", "Al16 2.117 -0.544 -2.239 +2.40 +0.64", "N17 -2.536 -3.258 -0.400 -2.40 +1.29", "N18 -4.092 -0.568 -0.397 -2.40 +1.27", "N19 -0.972 -0.560 -5.211 -2.43 +1.49"]}, "references": {"Be_Al(-1)": "One Be lies on a 4-fold site of Al, with 4 N at 1.83 to 1.84 Å."}, "primitive_cell_Å": ["3.1071 0.0000 0.0000", "-1.5536 2.6908 0.0000", "0.0000 0.0000 4.9789"], "supercell_matrix": [[-4, 0, 0], [1, -2, 2], [2, 5, 0]], "nearest_image_Å": 12.4}, "run_times": ["r²SCAN relaxation in VASP, with core levels and a triplet's single point, 2 runs (159 to 160 atoms): 482 to 711 s each on 16 vCPUs (Intel Xeon).", "r²SCAN relaxation of the perfect cell in VASP, with core levels (160 atoms): 205 s on 16 vCPUs (AMD EPYC).", "r²SCAN single point in VASP, and its Bader charges in critic2, 3 runs (159 to 160 atoms): 238 to 406 s each on 16 vCPUs (AMD EPYC, Intel Xeon).", "r²SCAN single points without a core hole and with each, in VASP, from a semilocal warm-up, 4 runs (159 to 160 atoms): 252 to 475 s each on 16 vCPUs (AMD EPYC).", "HSE06 single point without a core hole, in VASP, from a semilocal warm-up, 3 runs (159 to 160 atoms): 310 to 627 s each on 16 vCPUs (AMD EPYC, Intel Xeon).", "HSE06 single point with a core hole, in VASP, from a semilocal warm-up, 6 runs (159 to 160 atoms): 361 to 611 s each on 16 vCPUs (AMD EPYC, Intel Xeon).", "PBEsol single points without a core hole and with each, in VASP, from a semilocal warm-up, 4 runs (159 to 160 atoms): 89 to 385 s each on 16 vCPUs (AMD EPYC, Intel Xeon).", "PBEsol single point without a core hole, in VASP, from a semilocal warm-up (160 atoms): 59 s on 16 vCPUs (Intel Xeon)."]}